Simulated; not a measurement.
{"formula": "Ba2YAlS5", "space_group": "Cmc2_1", "property": "large polarons", "method": {"name": "r²SCAN+rVV10, by Fröhlich's model and Feynman's solution of it, from the band masses, the Born charges and the vibrations at Γ, with the response to a field in r²SCAN", "program": "dft", "known_error": "In our tests on six simple semiconductors and halides, the electrons' coupling lay within 20% of the value that follows from measurements in five (listed by Devreese, arXiv:cond-mat/0004497) and was half of it in CuCl (whose measured phonon we took from memory), and holes, edges of d or f bands and compounds of Pb, Bi or Po weren't tested."}, "notes": ["Masses are in electron masses, at the polar phonons' energy from each band edge, and α is the Fröhlich coupling. The model leaves out short-range forces, which can trap a carrier whatever its α.", "Here k is in the reciprocal vectors of the cell that is given.", "The remaining notes are on the crystal's structure and ground state.", "The gap in r²SCAN+rVV10 is typically 20 to 30% too narrow, by our tests."], "structure": {"cell": {"a": 4.031, "b": 17.928, "c": 12.94}, "sites": [["Ba", "4a", 0, 0.1174, 0], ["Ba", "4a", 0, 0.1299, 0.3568], ["Y", "4a", 0, 0.2037, 0.6562], ["Al", "4a", 0, 0.4431, 0.258], ["S", "4a", 0, 0.042, 0.6654], ["S", "4a", 0, 0.2963, 0.0182], ["S", "4a", 0, 0.3196, 0.3042], ["S", "4a", 0, 0.349, 0.6761], ["S", "4a", 0, 0.498, 0.9069]], "relaxed_in": "r²SCAN+rVV10", "starting_structure": "a calculated one from the Alexandria database"}, "values": {"electron_frohlich_coupling": 1.8, "electron_polaron_binding_meV": 60, "electron_polaron_mass_m_e": 0.71, "hole_frohlich_coupling": 2.72, "hole_polaron_binding_meV": 92, "hole_polaron_mass_m_e": 2.5, "mean_longitudinal_polar_phonon_meV": 33}, "ground_state": {"method": "r²SCAN+rVV10", "program": "dft", "energy_above_hull_meV_per_atom": 24, "magnetic_order": "none"}, "notes_on_the_results": {"notes": ["ε∞ is 4.85 and ε₀ is 11.3, and 1/ε∞ − 1/ε₀, as a mean over directions, is 0.117. The longitudinal polar modes that screen most lie between 13 and 51 meV. One mean stands for them only roughly.", "Electrons, at the zone-boundary point k = (0, 1, 0): the conductivity mass is 0.49, and α uses ⟨√m⟩² = 0.52. Summed over the polar modes, α is 1.80, and with a mean phonon of 32 meV the length √(ħ/2mω) is 15.0 Å. The polaron is bound by 59.6 meV, and its mass is 0.71. By direction and band, the masses run from about 0.30 to 1.1 or more, so one mass stands for them only roughly.", "Holes, at Γ: the conductivity mass is 1.3, and α uses ⟨√m⟩² = 1.2, over 2 bands. Summed over the polar modes, α is 2.72, and with a mean phonon of 33 meV the length √(ħ/2mω) is 9.8 Å. The polaron is bound by 92.4 meV, and its mass is 2.5. With the band's anisotropy, the coupling adds to the polaron's mass, to first order, as α = 3.36 would in a round band. The bands' mixing, which is left out, would make the polaron heavier. By direction and band, the masses run from about 0.40 to 2.8 or more, so one mass stands for them only roughly.", "Each band within 0.12 eV of an edge is calculated out to 0.4 Å⁻¹ from it, and interpolated smoothly between the calculated directions. The conductivity mass is from the carriers' mean squared speed in those bands, by Boltzmann's weights. Their kT is set to two fifths of the phonons' energy, so that a parabolic band's current would be carried at that energy.", "For the coupling and the range of masses, a band is taken as a parabola in each direction, which understates α and the polaron's mass where it flattens further out. Where it doesn't reach the phonons' energy, the parabola is fitted where it comes nearest to that, and is rough. In the coupling, a split-off band counts by its Boltzmann factor at 300 K, or is left out if it's over 0.04 eV away and flat in some direction. A polaron's mass is the conductivity mass times the factor that Feynman's whole solution gives for the ellipsoid that best fits its band."]}, "run_times": {"this_property": ["r²SCAN+rVV10 finite-difference Γ-point phonons with their ground state (18 atoms, 40 k-points): 4.2 min on 16 vCPUs (Intel Xeon).", "r²SCAN DFPT permittivity and Born charges with their ground state (18 atoms, 40 k-points, further k-points of its own for the field's response): 29 s on 16 vCPUs (AMD EPYC).", "r²SCAN+rVV10 single point with band energies, 2 runs (18 atoms, 20 k-points, bands at 56 k-points): 24 to 26 s each on 16 vCPUs (Intel Xeon).", "Together these used 87 vCPU-minutes."]}}